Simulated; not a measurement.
{"formula": "Co6RhIr", "space_group": "P-6m2", "property": "Mössbauer parameters", "of": {"nucleus": "193Ir"}, "method": {"name": "r²SCAN", "program": "dft", "known_error": "These runs use the DFT code's usual PAW data, as the ground state did."}, "notes": ["The hyperfine field rests on the calculated magnetic order, leaves out its orbital and dipolar parts, which can be as large, and isn't given as a value. It has hardly been tested at this nucleus, and may be several times off.", "Spin–orbit coupling is left out, which can move the gradients at and beside Ir. In our tests it moved some heavy elements' by next to nothing, and Bi's in Bi₂Se₃ by over half.", "The gradients are those of the magnetic state, whose order, uneven filling of the orbitals or slight distortion can give a site a gradient or an asymmetry that the structure's symmetry forbids.", "The remaining notes are on the crystal's structure and ground state.", "r²SCAN puts the magnetic metals Cr, Fe and Co too low in energy beside many of their compounds, so one that has been made can seem unstable, most of all where that element is among its competing phases.", "The magnetic orders were compared without spin–orbit coupling, which is strong on Rh and Ir, and can change which is lowest.", "r²SCAN can give a metal moments that are too large, or that the real one lacks, and can choose the wrong order."], "values": {"sites": {"Ir": {"isomer_shift_mm_per_s": 0.8, "quadrupole_splitting_mm_per_s": 0.06, "Vzz_1e21_V_per_m2": 0.38, "asymmetry": 0, "Vzz_axis": "along c", "contact_hyperfine_field_T": null}}}, "structure": {"cell": {"a": 5.136, "c": 4.103}, "sites": [["Co", "3j", 0.5052, 0.4948, 0], ["Co", "3k", 0.8286, 0.1714, 0.5], ["Rh", "1a", 0, 0, 0], ["Ir", "1d", "1/3", "2/3", 0.5]], "relaxed_in": "r²SCAN", "starting_structure": "a calculated one from the Alexandria database"}, "ground_state": {"method": "r²SCAN", "program": "dft", "energy_above_hull_meV_per_atom": 14, "magnetic_order": "ferromagnetic"}, "notes_on_the_results": {"notes": ["The parameters are for atoms at rest. Velocities are for the γ ray of 73 keV. The splitting has the sign of eQVzz, for the ground level's tabulated quadrupole moment Q of +751 mb (Stone, IAEA, INDC(NDS)-0833, 2021).", "At Ir, a coarser mesh of k-points changes the quadrupole splitting by 0.01 mm/s.", "At Ir the calculation gives a contact hyperfine field of −131.8 T, counted as positive along the crystal's net spin moment.", "By Löwdin's projections in the DFT code, Ir's d orbitals hold 8.15 electrons, and dxy + dx²−y² − (dxz + dyz)/2 − dz² is 0.00, with z along the axis of Vzz. These counts move charge from anions to cations, so they compare only between sites with like neighbours, and to about 0.03 electron. A positive imbalance makes Vzz more positive, but uneven p orbitals, which aren't counted, often outweigh it.", "The isomer shift is against Ir metal, from the density at the nucleus by a straight line that is fitted to the measured shifts of 7 sites. So few sites make the known error itself unsure, and five of them are complex ions, which we calculated in salts of our own choice."]}, "run_times": {"this_property": ["r²SCAN single point with electric field gradients (8 atoms, 5,120 k-points, spin-polarised): 68 s on 16 vCPUs (Intel Xeon).", "r²SCAN single point with electric field gradients on a coarser k-mesh as a check (8 atoms, 2,352 k-points, spin-polarised): 2.2 min on 4 vCPUs (Intel Xeon).", "r²SCAN single point (8 atoms, 1,200 k-points, spin-polarised): 2.3 min on 4 vCPUs (AMD EPYC).", "Together these used 36 vCPU-minutes."]}}